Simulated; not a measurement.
{"formula": "SrGa2(P2O7)2", "space_group": "P-1", "property": "Seebeck coefficient against doping and temperature", "of": {"carriers": "electrons"}, "method": {"name": "Boltzmann equation at a constant relaxation time, on HSE06's bands with spin–orbit coupling, as our own script fitted them to its levels and r²SCAN's", "program": "The DFT code and BoltzTraP2 26.3.1", "known_error": "In our only tests with gaps over 1 eV in r²SCAN, on three oxides and TiCoSb, whose gaps reach 2.2 eV, it fell short of all 14 measured coefficients, typically by a third."}, "notes": ["BoltzTraP2 interpolated the bands from 251 k-points that symmetry leaves distinct, and misses further points near the edges by about 2 meV.", "Each mass is that of one parabolic band with as many electrons and the same conductivity or Seebeck coefficient.", "The values without an axis are for grains of all orientations side by side. In so low a symmetry the axes are the conductivity's principal ones, which are found anew at each doping and temperature.", "While one sign of carrier conducts, the coefficient depends on how the relaxation time changes with energy, and not on its length. The second set of values has scattering in proportion to the density of states, which in doped crystals missed measurements by more, nearly always falling short, and sometimes had the wrong sign.", "The highest power factor is sought among the dopings of 10¹⁷ to 10²¹ per cm³ that give the coefficient the carriers' own sign, and leave the Fermi level within 0.5 eV of the gap.", "Doping only moves the Fermi level in the static crystal's bands, which is crude at 10²¹ per cm³. Phonon drag and polarons are left out, and whether the crystal can be so doped or so heated isn't calculated.", "The remaining notes are on the crystal's structure and ground state.", "The gap in r²SCAN is typically 20 to 30% too narrow, by our tests."], "caution": "Some of these results are doubtful; see the notes after them.", "structure": {"cell": {"a": 4.741, "b": 7.08, "c": 7.732, "alpha": 90.03, "beta": 87.32, "gamma": 73.15}, "sites": [["Sr", "1a", 0, 0, 0], ["Ga", "1b", 0, 0, 0.5], ["Ga", "1e", 0.5, 0.5, 0], ["P", "2i", 0.0362, 0.3766, 0.2434], ["P", "2i", 0.384, 0.2342, 0.6961], ["O", "2i", 0.0961, 0.1836, 0.3372], ["O", "2i", 0.117, 0.6453, 0.9235], ["O", "2i", 0.1777, 0.103, 0.7008], ["O", "2i", 0.1912, 0.4525, 0.6455], ["O", "2i", 0.317, 0.4319, 0.2072], ["O", "2i", 0.3748, 0.8154, 0.4429], ["O", "2i", 0.4896, 0.2433, 0.8809]], "relaxed_in": "r²SCAN", "starting_structure": "a guess, made by putting other elements into another crystal's structure, and relaxing or resizing it with learned potentials"}, "values": {"net_doping_per_cm3": [1e+18, 1e+19, 1e+20, 1e+21], "seebeck_coefficient_microvolt_per_K": {"300 K": [-404, -213, -69, null], "600 K": [-494, -299, -125, null], "900 K": [-548, -351, -167, null]}, "seebeck_coefficient_with_scattering_by_density_of_states_microvolt_per_K": {"300 K": [-354, -170, -44, null], "600 K": [-445, -251, -87, null], "900 K": [-496, -300, -122, null]}, "seebeck_coefficient_by_axis_microvolt_per_K": {"best conducting": {"300 K": [-404, -213, -69, null], "600 K": [-495, -299, -125, null], "900 K": [-549, -352, -168, null]}, "second": {"300 K": [-404, -213, -69, null], "600 K": [-495, -299, -126, null], "900 K": [-549, -352, -168, null]}, "third": {"300 K": [-403, -212, -68, null], "600 K": [-493, -297, -123, null], "900 K": [-545, -348, -163, null]}}, "conductivity_over_relaxation_time_1e18_per_ohm_m_s": {"300 K": [0.056, 0.55, 5.3, null], "600 K": [0.054, 0.54, 5.2, null], "900 K": [0.052, 0.52, 5.0, null]}, "conductivity_over_relaxation_time_by_axis_1e18_per_ohm_m_s": {"best conducting": {"300 K": [0.06, 0.59, 5.7, null], "600 K": [0.058, 0.58, 5.6, null], "900 K": [0.056, 0.56, 5.5, null]}, "second": {"300 K": [0.057, 0.57, 5.5, null], "600 K": [0.056, 0.55, 5.4, null], "900 K": [0.054, 0.54, 5.2, null]}, "third": {"300 K": [0.05, 0.5, 4.7, null], "600 K": [0.048, 0.48, 4.6, null], "900 K": [0.046, 0.46, 4.4, null]}}, "fermi_level_above_the_conduction_band_bottom_eV": {"300 K": [-0.06, 0.01, 0.15, null], "600 K": [-0.17, -0.04, 0.13, null], "900 K": [-0.3, -0.12, 0.11, null]}, "conductivity_mass_in_electron_masses": {"300 K": [0.51, 0.51, 0.53, null], "600 K": [0.52, 0.52, 0.54, null], "900 K": [0.54, 0.54, 0.56, null]}, "seebeck_mass_in_electron_masses": {"300 K": [0.5, 0.5, 0.51, null], "600 K": [0.5, 0.5, 0.51, null], "900 K": [0.51, 0.51, 0.51, null]}, "highest_power_factor_over_relaxation_time_1e10_W_per_m_K2_s": {"300 K": 2.9, "600 K": 8.1, "900 K": 14}, "doping_at_that_power_factor_per_cm3": {"300 K": 3e+19, "600 K": 9e+19, "900 K": 2e+20}, "seebeck_coefficient_at_that_power_factor_microvolt_per_K": {"300 K": -130, "600 K": -134, "900 K": -138}, "gap_of_these_bands_eV": 6.71}, "ground_state": {"method": "r²SCAN", "program": "dft", "energy_above_hull_meV_per_atom": 0, "magnetic_order": "none"}, "notes_on_the_results": {"notes": ["The bands are r²SCAN's, corrected by a fit to HSE06's own levels at 41 k-points. Near the edges the fit misses a point that is left out of it by about 2 meV, on average.", "The bands have a gap of 6.71 eV, against a gap of 5.51 eV in r²SCAN with spin–orbit coupling.", "Within 0.3 eV of their bottom, the conduction bands have minima at Γ (one valley).", "A null Seebeck coefficient at one doping is where the Fermi level would lie over 0.5 eV beyond the gap, which wasn't calculated."]}, "run_times": {"this_property": ["r²SCAN+SOC single point with band energies, 5 runs (21 atoms, 40 k-points): from 18 s (bands at 11 k-points) to 51 s (bands at 71 k-points) on 16 vCPUs, summing to 3.2 min.", "Gaussian-process model of a hybrid's correction to the bands, 3 runs: 2 s each on 4 vCPUs (AMD EPYC), summing to 6 s.", "HSE06+SOC single point with band energies, 2 runs (21 atoms, 20 k-points, light settings): 2.3 min (bands at 18 k-points) and 3.4 min (bands at 12 k-points) on 16 vCPUs.", "BoltzTraP2, band interpolation and Boltzmann transport (21 atoms, 11 bands, 251 irreducible k-points): 7 s on 4 vCPUs (AMD EPYC).", "BoltzTraP2, band interpolation and search for valleys (21 atoms, 11 bands, 251 irreducible k-points): 4 s on 4 vCPUs (AMD EPYC).", "Together these used 2.4 vCPU-hours."]}}